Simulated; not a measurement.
{"formula": "YScCr2O8", "space_group": "F222", "property": "band gap and magnetic moments under pressure", "method": {"name": "r²SCAN+U (U = 1 eV on Cr), from cells of slightly less and more volume with the shape and atoms relaxed, at 0 K", "program": "dft", "known_error": "In our tests of r²SCAN on nine mostly stiff crystals without moments, the gap's dE/d ln V was on average 1.0 eV from the measured one and its dE/dP 7 meV per GPa, though a soft crystal's error per GPa can be many times that, and those tests say nothing of a magnet's slopes."}, "notes": ["The remaining notes are on the crystal's structure and ground state.", "r²SCAN+U can choose the wrong magnetic order, or give one to a crystal that really has none.", "With a U, an order of the d orbitals can distort a crystal far more than it really does."], "caution": "Some of these results are doubtful; see the notes after them.", "values": {"gap_slope_with_pressure_meV_per_GPa": -0.9, "gap_slope_with_log_volume_eV": 0.13, "least_direct_gap_slope_with_log_volume_eV": 0.33, "log_moment_slope_with_log_volume": 0.4, "hydrostatic_bulk_modulus_GPa": 143}, "structure": {"cell": {"a": 6.14, "b": 9.797, "c": 9.885}, "sites": [["Y", "4a", 0, 0, 0], ["Sc", "4d", 0.25, 0.25, 0.75], ["Cr", "4b", 0, 0, 0.5], ["Cr", "4c", 0.25, 0.25, 0.25], ["O", "16k", 0.0681, 0.1561, 0.1625], ["O", "16k", 0.1722, 0.0942, 0.5969]], "relaxed_in": "r²SCAN+U (U = 1 eV on Cr)", "starting_structure": "a calculated one from the Alexandria database"}, "ground_state": {"method": "r²SCAN+U", "program": "dft", "energy_above_hull_meV_per_atom": 64, "band_gap_eV": 0.29, "magnetic_order": "ferromagnetic"}, "notes_on_the_results": {"notes": ["With 1% less and more volume (steps of 0.01 in ln V), and the shape and atoms relaxed, in the same magnetic order, the pressure changes by +1.47 and −1.39 GPa, which is a bulk modulus of 143 GPa. Each 1% of volume changes a by 0.20%, b by 0.44% and c by 0.36%.", "The r²SCAN+U gap changes by −1 meV when squeezed and by +1 meV when stretched, so dE/d ln V is 0.13 eV and dE/dP is −0.9 meV per GPa.", "The least direct gap changes by −3 meV when squeezed and by +3 meV when stretched, so its dE/d ln V is 0.33 eV and its dE/dP is −2.3 meV per GPa.", "The integral of the spin density's size, which is 0.21 μB per atom, changes by −0.40% when squeezed and by +0.40% when stretched, so d ln m/d ln V is 0.40. The net moment doesn't change.", "Its elastic constants didn't settle whether the structure is mechanically stable, and these results are for it with its symmetry kept.", "A slope of under 1 eV in the volume is within the method's error, so even its sign is unsure.", "The remaining notes are on the crystal's structure and ground state.", "The crystal's structure is within 0.1 Å of space group I-4m2.", "The crystal's relaxation began in space group I-4m2 with 12 atoms in the primitive cell, and didn't keep that symmetry.", "In our tests on oxides of tetravalent or pentavalent Cr, so narrow a gap in r²SCAN with a U was typically a quarter of HSE06's. So it may be several times too narrow, though the only one that we could set against measurement was too wide."]}, "run_times": {"this_property": ["r²SCAN+U relaxation in a fixed cell, 6 runs (12 atoms, 256 k-points, spin-polarised): from 17 s (1 step) to 36 s (4 steps) on 16 vCPUs (AMD EPYC), summing to 2.8 min.", "r²SCAN+U single point with band energies, 3 runs (12 atoms, 256 k-points, spin-polarised): from 21 s (bands at 139 k-points) to 30 s (bands at 154 k-points) on 16 vCPUs (AMD EPYC), summing to 77 s.", "Together these used 65 vCPU-minutes."]}}